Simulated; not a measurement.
{"formula": "Na2PdS2", "space_group": "Cmc2_1", "property": "elastic stiffness", "method": {"name": "r²SCAN, from the stresses under strains of about 1% with the atoms relaxed, at 0 K", "program": "dft", "known_error": "In our tests of r²SCAN on semiconductors and insulators without moments, the bulk modulus was typically 6% from the measured one (167 crystals), and the shear modulus 4%, mostly too high (57)."}, "notes": ["The constants are the independent ones, in Voigt's notation, with x along a and y in the plane of a and b.", "The first three moduli are a polycrystal's, as Hill's means of Reuss's and Voigt's bounds, and they give the sound speeds and the Debye temperature. The hydrostatic bulk modulus is a single crystal's, in the limit of zero pressure. The minimum conductivity is Cahill's estimate of what vibrations alone would carry in the same solid fully disordered, at high temperature, and isn't the crystal's.", "An elastically stable crystal can still have unstable vibrations.", "The remaining notes are on the crystal's structure and ground state.", "The gap in r²SCAN is typically 20 to 30% too narrow, by our tests."], "values": {"bulk_modulus_GPa": 43.5, "shear_modulus_GPa": 17.7, "young_modulus_GPa": 46.8, "poisson_ratio": 0.32, "elastically_stable": true, "elastic_constants_GPa": {"C11": 127, "C12": 26.5, "C13": 25.1, "C22": 55.9, "C23": 34.7, "C33": 52.8, "C44": 22.7, "C55": 10.3, "C66": 17.7}, "density_g_per_cm3": 3.61, "hydrostatic_bulk_modulus_GPa": 41.5, "bulk_modulus_bounds_GPa": [41.5, 45.4], "shear_modulus_bounds_GPa": [15.3, 20.1], "universal_anisotropy_index": 1.7, "bulk_over_shear_modulus": 2.45, "young_moduli_along_x_y_z_GPa": [112, 32.2, 30.6], "linear_compressibilities_along_x_y_z_per_TPa": [3.75, 9.23, 11.1], "longitudinal_sound_speed_km_per_s": 4.31, "transverse_sound_speed_km_per_s": 2.22, "mean_sound_speed_km_per_s": 2.48, "debye_temperature_K": 272, "minimum_lattice_thermal_conductivity_W_per_m_K": 0.66}, "structure": {"cell": {"a": 3.552, "b": 10.323, "c": 10.87}, "sites": [["Na", "4a", 0, 0.068, 0], ["Na", "4a", 0, 0.3268, 0.2103], ["Pd", "4a", 0, 0.366, 0.8742], ["S", "4a", 0, 0.046, 0.2574], ["S", "4a", 0, 0.2202, 0.4932]], "relaxed_in": "r²SCAN", "starting_structure": "a calculated one from the Materials Project"}, "ground_state": {"method": "r²SCAN", "program": "dft", "energy_above_hull_meV_per_atom": 0, "magnetic_order": "none"}, "notes_on_the_results": {"notes": ["The remaining notes are on the crystal's structure and ground state.", "An estimate puts this formula's other structure higher. It rests on a stored DFT result in the DFT code's r²SCAN+rVV10, shifted by a fit to the scale of the DFT code's r²SCAN. Only the shift depends on a structure that a learned potential relaxed."]}, "run_times": {"this_property": ["r²SCAN relaxation in a fixed cell for the elastic constants, 6 runs (10 atoms, 96 k-points): from 10 s (3 steps) to 14 s (5 steps) on 16 vCPUs (AMD EPYC), summing to 69 s.", "r²SCAN relaxation in a fixed cell for the elastic constants (10 atoms, 96 k-points, 1 step): 16 s on 4 vCPUs (AMD EPYC).", "Together these used 19 vCPU-minutes."]}}